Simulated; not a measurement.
{"formula": "AgZnPS4", "space_group": "Pna2_1", "property": "orbital make-up of the electronic states", "method": {"name": "r²SCAN, with Löwdin's projections of the states", "program": "our DFT code", "known_error": "In our tests on 61 crystals, our DFT code and VASP agreed within 0.05 eV on a centre and 1 point on a share nine times in ten, but another choice of orbitals often changes a share by 10 to 60% of itself, and typically moves a centre by 0.1 eV, or by 0.3 for an early metal's d and 0.7 for a metal's p."}, "notes": ["Our DFT code projects the states on free atoms' orbitals, made orthogonal by Löwdin's method, and our own script averages over energy, so counts and shares are approximate.", "A shell's centre is the mean energy of the middle 80% of its filled states, over all its element's atoms, and its marks are the means around their 10% and 90% points. Its count includes its share of the bonds, so a formally empty shell has one too.", "In our tests against measurement (in arXiv:1505.05245 and arXiv:2007.11150), r²SCAN put the d states of Zn and Cd 1.6 to 3.2 eV too high.", "Energies are from the valence-band top, and states are counted down to −12 eV, or −17 for Zn 3d, P 3p and S 3p. A shell may have gaps between its marks, so its centre is a mean and needn't be a level. Weight in a distant band can pull a mark far out, and the centre too.", "The shares of the highest filled and the lowest empty state are means over any states that are degenerate with them. Those within 0.3 eV can differ, since a flatter band nearby can outweigh that state.", "The remaining notes are on the crystal's structure and ground state.", "r²SCAN puts Cu's and Ag's filled d levels too high, so such a compound's gap is typically 0.6 to 1.1 eV too narrow, and can close."], "caution": "Some of these results are doubtful; see the notes after them.", "values": {"filled_shells": {"Ag 4d": {"electrons_per_atom": 9.9, "centre_eV": -2.76, "lower_mark_eV": -4.0, "upper_mark_eV": -1.0}, "Zn 3d": {"electrons_per_atom": 10.0, "centre_eV": -6.54, "lower_mark_eV": -6.8, "upper_mark_eV": -5.6}, "P 3p": {"electrons_per_atom": 2.8, "centre_eV": null, "lower_mark_eV": null, "upper_mark_eV": -3.7}, "S 3p": {"electrons_per_atom": 4.7, "centre_eV": -2.88, "lower_mark_eV": -6.5, "upper_mark_eV": -0.6}}, "shares_within_0.3_eV_of_the_valence_band_top_percent": {"S 3p": 76, "Ag 4d": 20, "Zn 3d": 1, "the rest": 3}, "shares_within_0.3_eV_of_the_conduction_band_bottom_percent": {"S 3p": 47, "P 3p": 5, "Ag 4d": 1, "the rest": 46}, "shares_of_the_highest_filled_state_percent": {"S 3p": 81, "Ag 4d": 15, "Zn 3d": 1, "the rest": 2}, "shares_of_the_lowest_empty_state_percent": {"S 3p": 48, "P 3p": 5, "Ag 4d": 1, "the rest": 45}}, "structure": {"cell": {"a": 12.589, "b": 7.609, "c": 6.117}, "sites": [["Ag", "4a", 0.0731, 0.2195, 0], ["Zn", "4a", 0.1589, 0.4846, 0.4966], ["P", "4a", 0.0952, 0.7314, 0.9945], ["S", "4a", 0.0624, 0.2326, 0.4133], ["S", "4a", 0.113, 0.7482, 0.3295], ["S", "4a", 0.168, 0.9465, 0.8549], ["S", "4a", 0.1696, 0.5099, 0.881]], "relaxed_in": "r²SCAN", "starting_structure": "a measured one from the Crystallography Open Database"}, "ground_state": {"method": "r²SCAN", "program": "our DFT code", "energy_above_hull_meV_per_atom": 0, "magnetic_order": "none"}, "notes_on_the_results": {"notes": ["Part of P 3p lies far down, among the s bands, which pull its lower mark down to −13.4 eV, and can pull its centre too, which comes out at −7.94 eV, so neither is given as a value.", "The rest of the states lies in shells that aren't named, such as most elements' outer s, or in no orbital, as between the atoms. At the conduction-band bottom it is so large that the named shells are a poor description. Most metals' empty p shells aren't projected on, so their neighbours' counts and shares take in part of that weight."]}, "run_times": {"this_property": ["Our DFT code, r²SCAN single point with density of states (28 atoms, 48 k-points, 360-point k-mesh for the density of states): 1.8 min on 16 vCPUs (AMD EPYC)."]}}